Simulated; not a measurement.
{"what": "Modifying a surface, as before an etch: added F, on bare Ge(100), with buckled dimers (p(2×2))", "coverage": "8 F atoms in the cell, which is 6.3 per nm², or 1 for each (1×1) cell of the unreconstructed face", "series": "The coverage changes, through 2, 4, 6, 8, 10, 12, 16 and 20 in the cell.", "method": "Plane-wave PAW DFT in our DFT code, with a smooth cutoff centred on 570 eV, a Γ-centred 3×3 mesh, a dipole correction, and Gaussian smearing of 0.02 eV, extrapolated to zero. Slabs and gases were relaxed in r²SCAN+rVV10. RPBE, rev-vdW-DF2 and HSE06 are single points on the r²SCAN+rVV10 structures and lattice, and of those only rev-vdW-DF2 has dispersion. The cell keeps the untreated lattice, so a modified layer can be strained. Energies have no zero-point, thermal or spin–orbit terms, and none is a barrier. Each slab's energy had a search for lower electronic states, spin-polarised ones included (a lighter one in HSE06). Each gas is the lowest of a few shapes, in each functional's own lowest spin, which needn't be the measured ground state.", "starting_surface": "Ge₅₆H₁₆, over 128.0 Å². The slab was cut from the bulk crystal, with 7 atomic layers and an H-capped back. The lowest 2 layers and their H are held. The p(2×2) buckling stands in for the real face's closely related c(4×2).", "search": "Basin hopping with short anneals, on the learned potentials PET-MAD-XS and PET-MAD-S (1.6), which have no spin, tried 8,151 structures, with the added atoms on the surface, in its bonds and beneath it. The lowest structures on like materials, from other starting surfaces, at a lower coverage (repeated at other sites) and with other added elements were also tried here, first on a learned potential. The surface's own atoms could move, but none was added or lost. A structure didn't count if a molecule had come off, if two like added atoms had bonded, if one lay among the held atoms, or if it stood over 6 Å above the starting top. DFT calculated 16 of them and relaxed 4, with PET-MAD-S choosing the optimiser's steps. The lowest in this cell needn't be the real surface's form, nor one that it can reach.", "known_errors": "This kind's check against measurements passed for structures, and missed for energies and levels. In r²SCAN+rVV10, 25 bond lengths of adatoms on metals, Si and Ge were off by a mean 1.3% (0.03 Å), and the commonest site was right in all 30 layers, though for I on Ni(100) the lowest structure was a rebuilt one, and not the measured overlayer. It overbound H, O, Cl and I on metals by a mean 12% of the bond to the free atom (0.41 eV in 14 cases, against a mark of 8%), and by 28% in the four with a halogen. On those 14, rev-vdW-DF2 erred by 12% and RPBE by 5%. They take the lowest calculated coverage, which can be below the measured one. In r²SCAN+rVV10, eight changes of a work function, ionisation energy or electron affinity were off by a mean 38% (0.51 eV, against a mark of 25%), and 11 of 12 measured signs were right. The largest error was 87% (2.6 eV), for O on diamond, where the search found a rebuilt layer that the real surface needn't have. No binding energy was checked on a semiconductor. Against nine measured enthalpies of reactions among main-group gases, the bare electronic energies were off by a mean 2% (0.16 eV) in r²SCAN+rVV10, 8% in RPBE, 5% in rev-vdW-DF2 and 2% in HSE06. Against four of tungsten's fluorides, which also lack spin–orbit coupling, r²SCAN+rVV10 overbound by a mean 7% (0.9 eV). Removal energies haven't been checked against measurements, and aren't etch rates. They can jump by several eV between coverages, with how well the hole heals. Of about 1,600 whose remaining atoms another calculation also reached, a fifth were over 10% lower with the rest in its lowest known form. RPBE's removal energies can be far below the others'. In one test each on Si, TiN and HfO₂, relaxing the slabs in RPBE at its own volume raised them by 1, 5 and 19% (up to 0.65 eV), which closed under a fifth of that difference. A second search, twice as hard and from another seed, ended over 0.05 eV a cell above or below the first in 3 of 78 plain overlayers, and in 33 of 76 rebuilt layers. Those 33 differed by a median 3% of the mean reaction energy (0.04 eV), and four by over 10%. On the same structures and one k-point, VASP differed from our DFT code by a mean 0.7% in both 173 reaction energies (0.01 eV) and 100 removal energies (0.03 eV).", "lowest_structure_in_r²SCAN+rVV10": "The added atoms lie on the surface, and break none of its back bonds.", "reaction_energies_eV (negative is downhill)": [{"reaction": "1/2 F₂(g) → F(surface)", "mean_from_the_starting_surface": {"r²SCAN+rVV10": -3.75, "RPBE": -3.28, "rev-vdW-DF2": -3.44, "HSE06": -3.64}, "methods_on_its_sign": "they agree", "mean_from_6_to_8_in_the_cell": {"r²SCAN+rVV10": -3.69, "RPBE": -3.18, "rev-vdW-DF2": -3.34, "HSE06": -3.57}}, {"reaction": "F(g) → F(surface)", "mean_from_the_starting_surface": {"r²SCAN+rVV10": -4.61, "RPBE": -4.26, "rev-vdW-DF2": -4.62, "HSE06": -4.41}, "methods_on_its_sign": "they agree"}, {"reaction": "HF(g) → F(surface) + 1/2 H₂(g)", "mean_from_the_starting_surface": {"r²SCAN+rVV10": -0.94, "RPBE": -0.59, "rev-vdW-DF2": -0.73, "HSE06": -0.73}, "methods_on_its_sign": "they agree"}], "taking_off_an_atom": {"about": "The energy to take one atom of the surface into the gas, alone or with ligands from within 5 Å. PET-MAD-S ranked up to 12 unlike atoms that have enough within that reach, mostly with only their own and the nearest others, and DFT relaxed what the easiest of those left behind. That had no further search, so each value is an upper bound on its reaction's energy in this cell. A lone atom was taken from a modified site. Bonds and moves are net changes, since a like atom can drop into the hole. Only these products were tried.", "from_this_surface": [{"leaves_as": "GeF(g)", "its_unpaired_electrons_in_r²SCAN+rVV10": 1, "energy_eV": {"r²SCAN+rVV10": 4.34, "RPBE": 3.06, "rev-vdW-DF2": 3.48, "HSE06": 4.21}, "methods_on_the_sign": "they agree", "bonds_cut": {"Ge–Ge": 3}, "its_ligands": "It had 1 of its 1 ligand already.", "atoms_tried": 2, "largest_move_of_the_rest_Å": 2.32}, {"leaves_as": "GeF₂(g)", "its_unpaired_electrons_in_r²SCAN+rVV10": 0, "energy_eV": {"r²SCAN+rVV10": 2.93, "RPBE": 1.34, "rev-vdW-DF2": 1.84, "HSE06": 2.62}, "methods_on_the_sign": "they agree", "bonds_cut": {"Ge–Ge": 3, "Ge–F": 1}, "its_ligands": "It had 1 of its 2 ligands, and took 1 from other atoms.", "atoms_tried": 2, "largest_move_of_the_rest_Å": 0.45}, {"leaves_as": "GeF₄(g)", "its_unpaired_electrons_in_r²SCAN+rVV10": 0, "energy_eV": {"r²SCAN+rVV10": 3.77, "RPBE": 2.51, "rev-vdW-DF2": 2.97, "HSE06": 3.36}, "methods_on_the_sign": "they agree", "bonds_cut": {"Ge–Ge": 3, "Ge–F": 3}, "its_ligands": "It had 1 of its 4 ligands, and took 3 from other atoms.", "atoms_tried": 1, "largest_move_of_the_rest_Å": 0.55, "with_the_rest_in_its_lowest_known_form": {"about": "Another calculation reached a lower structure of the remaining atoms, by taking GeF₂ off the surface with added F (6 in the cell). Getting there from this one may take several hops, which weren't calculated.", "energy_eV": {"r²SCAN+rVV10": 3.64, "RPBE": 2.09, "rev-vdW-DF2": 2.66, "HSE06": 3.28}}}], "from_the_starting_surface": [{"leaves_as": "Ge(g)", "its_unpaired_electrons_in_r²SCAN+rVV10": 2, "energy_eV": {"r²SCAN+rVV10": 5.17, "RPBE": 4.04, "rev-vdW-DF2": 4.58, "HSE06": 4.93}, "methods_on_the_sign": "they agree", "bonds_cut": {"Ge–Ge": 3}, "atoms_tried": 4, "largest_move_of_the_rest_Å": 0.74}]}, "the_modified_layer": {"about": "All in r²SCAN+rVV10, as means over each group. For the surface's own atoms, two numbers are the values before and after the modification. Bonds are judged by distance. A back bond joins two of the starting surface's atoms, other than H and terminal groups, and counts as broken once it's 25% longer or another atom has gone into it. ICOHP (more negative for a stronger covalent bond, and not a bond energy) and the bond order ICOBI come from our DFT code's own, still provisional projection, and compare only between bonds of the same elements. Bader's charges are left out where their basins are in doubt. Löwdin's depend on the projection, and show only trends.", "added_atoms": [{"atoms": "8 F, bonded to 1 Ge", "height_over_those_Å": 1.61, "Bader_charge_e": -0.69, "Löwdin_charge_e": -0.44, "F–Ge": {"length_Å": 1.733, "ICOHP_eV": -7.13, "ICOBI": 0.7}}], "lowest_and_highest_added_atom_over_the_starting_top_Å": [1.18, 1.18], "mean_distance_to_the_nearest_like_added_atom_Å": {"F": 3.79}, "the_surface's_atoms": [{"atoms": "8 Ge, bonded to 1 F of the added atoms", "rise_Å": -0.02, "Bader_charge_e": [0.07, 0.72], "change_of_Löwdin_charge_e": 0.55, "back_bonds_an_atom": {"before": 3.0, "kept": 3.0}, "kept_back_bonds": {"to": "Ge", "length_Å": [2.5, 2.47], "ICOHP_eV": [-4.86, -5.14], "ICOBI": [0.904, 0.834]}}], "broken_back_bonds_in_the_cell": 0}, "levels_eV": {"about": "The edges are the highest filled and lowest empty levels on the mesh, from the vacuum over the top face. The whole slab's are often states of its untreated back. They are a thin slab's, which may be surface states, and aren't the bulk's ionisation energy or electron affinity.", "edges": {"r²SCAN+rVV10": {"before": {"whole_slab": [-4.97, -4.65]}, "after": {"whole_slab": [-7.23, -5.91]}}, "HSE06": {"before": {"whole_slab": [-5.07, -4.41]}, "after": {"whole_slab": [-7.54, -5.86]}}}, "rise_of_the_vacuum_level_over_the_held_atoms'_potential": {"r²SCAN+rVV10": 2.2, "RPBE": 2.18, "rev-vdW-DF2": 2.24, "HSE06": 2.4}}, "other_structures": {"others_that_r²SCAN+rVV10_relaxed_to_within_0.01_to_0.2_eV_a_cell": 0}, "structure": {"about": "Relaxed in r²SCAN+rVV10, in Cartesian Å, and without its 48 deepest atoms.", "cell": [[11.313, 0.0, 0.0], [0.0, 11.313, 0.0], [0.0, 0.0, 29.0]], "added": ["F 0.07 11.24 12.86", "F 5.73 5.58 12.86", "F 8.56 8.41 12.86", "F 2.90 2.76 12.86", "F 5.58 0.07 12.86", "F 11.24 5.73 12.86", "F 2.75 8.56 12.86", "F 8.41 2.90 12.85"], "others": ["Ge 6.18 5.14 11.24", "Ge 9.01 7.96 11.24", "Ge 0.52 10.79 11.24", "Ge 3.35 2.31 11.24", "Ge 5.13 0.52 11.24", "Ge 10.79 6.18 11.24", "Ge 2.31 9.01 11.24", "Ge 7.96 3.35 11.24", "Ge 4.30 4.19 10.01", "Ge 7.13 7.02 10.01", "Ge 9.95 9.84 10.01", "Ge 1.47 1.36 10.01", "Ge 4.19 9.96 10.00", "Ge 7.02 1.47 10.00", "Ge 9.84 4.30 10.00", "Ge 1.36 7.13 10.00", "Ge 5.66 8.49 8.68", "Ge 2.83 5.66 8.68", "Ge 8.49 0.00 8.68", "Ge 0.00 2.83 8.68", "Ge 2.83 0.00 8.47", "Ge 5.66 2.83 8.47", "Ge 8.49 5.66 8.47", "Ge 0.00 8.49 8.47"]}, "run_times": ["r²SCAN+rVV10 relaxation of the starting surface in our DFT code, with other functionals' single points (72 atoms): 644 s on 16 vCPUs (AMD EPYC).", "r²SCAN+rVV10 relaxations of a gas in our DFT code, with other functionals' single points, 8 runs (1 to 5 atoms): 29 to 1,851 s each on 8 vCPUs (AMD EPYC).", "r²SCAN+rVV10 relaxations with the treatment undone, in our DFT code (72 atoms): 218 s on 16 vCPUs (AMD EPYC 9755).", "r²SCAN+rVV10 relaxations of the surfaces that products leave behind, in our DFT code, with other functionals' single points (71 atoms): 2,861 s on 16 vCPUs (AMD EPYC).", "HSE06 single points in our DFT code, from r²SCAN+rVV10's states, 2 runs (71 to 80 atoms): 132 to 161 s each on one H200.", "basin hopping on the learned potentials PET-MAD-XS and PET-MAD-S (1.6), 2 runs (80 atoms): 951 to 1,036 s each on 16 vCPUs (AMD EPYC).", "r²SCAN+rVV10 relaxations of a coverage's candidates in our DFT code, with other functionals' single points (80 atoms): 2,070 s on 16 vCPUs (AMD EPYC).", "relaxations with a learned potential, and not DFT, 3 runs (80 atoms): 1 s each on one shared H100.", "r²SCAN+rVV10 relaxations of the surfaces that products leave behind, in our DFT code, with other functionals' single points (75 atoms): 8,941 s on 32 vCPUs (AMD EPYC).", "a look for atoms to remove, on the learned potential PET-MAD-S (1.6): 63 s on 32 vCPUs (AMD EPYC 9755)."]}